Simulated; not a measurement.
{"formula": "Mg5ZnO6", "space_group": "C2/m", "property": "Seebeck coefficient against doping and temperature", "of": {"carriers": "holes"}, "method": {"name": "Boltzmann equation at a constant relaxation time, on r²SCAN's bands with spin–orbit coupling", "program": "The DFT code and BoltzTraP2 26.3.1"}, "notes": ["BoltzTraP2 interpolated the bands from 251 k-points that symmetry leaves distinct, and misses further points near the edges by about 1 meV.", "Each mass is that of one parabolic band with as many holes and the same conductivity or Seebeck coefficient.", "The values without an axis are for grains of all orientations side by side. In so low a symmetry the axes are the conductivity's principal ones, which are found anew at each doping and temperature.", "While one sign of carrier conducts, the coefficient depends on how the relaxation time changes with energy, and not on its length. The second set of values has scattering in proportion to the density of states, which in doped crystals missed measurements by more, nearly always falling short, and sometimes had the wrong sign.", "Doping only moves the Fermi level in the static crystal's bands, which is crude at 10²¹ per cm³. Phonon drag and polarons are left out, and whether the crystal can be so doped or so heated isn't calculated.", "The remaining notes are on the crystal's structure and ground state.", "The gap in r²SCAN is typically 20 to 30% too narrow, by our tests."], "caution": "Some of these results are doubtful; see the notes after them.", "structure": {"cell": {"a": 5.164, "b": 8.94, "c": 5.163, "beta": 109.51}, "sites": [["Mg", "2a", 0, 0, 0], ["Mg", "4g", 0, 0.3346, 0], ["Mg", "4h", 0, 0.1669, 0.5], ["Zn", "2d", 0, 0.5, 0.5], ["O", "4i", 0.2467, 0, 0.7535], ["O", "8j", 0.2472, 0.1687, 0.2479]], "relaxed_in": "r²SCAN", "starting_structure": "a calculated one from the Alexandria database"}, "values": {"net_doping_per_cm3": [1e+18, 1e+19, 1e+20, 1e+21], "seebeck_coefficient_microvolt_per_K": {"300 K": [585, 388, 200, 76], "600 K": [707, 509, 316, 158], "900 K": [791, 593, 397, 217]}, "seebeck_coefficient_with_scattering_by_density_of_states_microvolt_per_K": {"300 K": [524, 327, 144, 2], "600 K": [621, 423, 228, 54], "900 K": [692, 493, 296, 111]}, "seebeck_coefficient_by_axis_microvolt_per_K": {"best conducting": {"300 K": [588, 391, 203, 70], "600 K": [698, 500, 306, 139], "900 K": [771, 572, 376, 192]}, "second": {"300 K": [578, 381, 194, 73], "600 K": [705, 507, 315, 163], "900 K": [799, 601, 405, 229]}, "third": {"300 K": [583, 386, 201, 140], "600 K": [784, 586, 397, 252], "900 K": [874, 676, 480, 292]}}, "conductivity_over_relaxation_time_1e18_per_ohm_m_s": {"300 K": [0.019, 0.19, 1.8, 14], "600 K": [0.014, 0.14, 1.3, 11], "900 K": [0.0093, 0.093, 0.91, 7.9]}, "conductivity_over_relaxation_time_by_axis_1e18_per_ohm_m_s": {"best conducting": {"300 K": [0.037, 0.37, 3.6, 28], "600 K": [0.027, 0.26, 2.6, 20], "900 K": [0.017, 0.17, 1.6, 14]}, "second": {"300 K": [0.017, 0.17, 1.6, 11], "600 K": [0.012, 0.12, 1.1, 8.6], "900 K": [0.0079, 0.079, 0.78, 6.8]}, "third": {"300 K": [0.0036, 0.036, 0.34, 2.8], "600 K": [0.0034, 0.034, 0.34, 3.4], "900 K": [0.0034, 0.034, 0.34, 3.4]}}, "fermi_level_below_the_valence_band_top_eV": {"300 K": [-0.11, -0.05, 0.02, 0.14], "600 K": [-0.29, -0.17, -0.05, 0.1], "900 K": [-0.52, -0.34, -0.16, 0.03]}, "conductivity_mass_in_electron_masses": {"300 K": [1.5, 1.5, 1.5, 2.0], "600 K": [2.0, 2.0, 2.1, 2.7], "900 K": [3.0, 3.0, 3.1, 3.6]}, "seebeck_mass_in_electron_masses": {"300 K": [2.0, 2.0, 2.1, 2.6], "600 K": [2.6, 2.6, 2.7, 3.3], "900 K": [3.3, 3.4, 3.4, 3.7]}, "highest_power_factor_over_relaxation_time_1e10_W_per_m_K2_s": {"300 K": 8.3, "600 K": 26, "900 K": 37}, "doping_at_that_power_factor_per_cm3": {"300 K": 3e+20, "600 K": 1e+21, "900 K": 1e+21}, "seebeck_coefficient_at_that_power_factor_microvolt_per_K": {"300 K": 130, "600 K": 158, "900 K": 217}, "gap_of_these_bands_eV": 4.46}, "ground_state": {"method": "r²SCAN", "program": "dft", "energy_above_hull_meV_per_atom": 15, "magnetic_order": "none"}, "notes_on_the_results": {"notes": ["The bands have a gap of 4.46 eV, against a gap of 4.46 eV without spin–orbit coupling.", "Within 0.3 eV of their top, the valence bands have maxima at the zone-boundary point k = (0, 1, 0) (one valley), at the zone-boundary point k = (0, 0, 0.5) (one valley, 0.23 eV lower) and at the zone-boundary point k = (0.5, 0.5, 0) (2 valleys, 0.23 eV lower). Here k is in the reciprocal axes of the conventional cell. Valleys with a barrier of under 15 meV between them count as one.", "The highest power factor is sought among the dopings of 10¹⁷ to 10²¹ per cm³ that give the coefficient the carriers' own sign, and leave the Fermi level within 0.5 eV of the gap. At 600 and 900 K it is still rising at one of those limits."], "on_the_method": {"known_error": "In our only tests with gaps over 1 eV in r²SCAN, on three oxides and TiCoSb, whose gaps reach 2.2 eV, it fell short of all 14 measured coefficients, typically by a third."}}, "run_times": {"this_property": ["r²SCAN+SOC single point with band energies, 3 runs (12 atoms, 84 k-points): from 12 s (bands at 42 k-points) to 19 s (bands at 149 k-points) on 16 vCPUs (AMD EPYC), summing to 45 s.", "BoltzTraP2, band interpolation and Boltzmann transport (12 atoms, 6 bands, 251 irreducible k-points): 12 s on 4 vCPUs (AMD EPYC).", "BoltzTraP2, band interpolation and search for valleys (12 atoms, 6 bands, 251 irreducible k-points): 6 s on 4 vCPUs (AMD EPYC).", "Together these used 13 vCPU-minutes."]}}